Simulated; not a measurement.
{"formula": "AgC6F5", "space_group": "Cmcm", "property": "surface energy and band edges", "of": {"face": "(1 0 0)", "termination": "2 F, with 2 C at 1.17 Å beneath it as cut"}, "method": {"name": "r²SCAN+rVV10 on a slab, with HSE06 for the band edges that are marked so", "program": "dft", "known_error": "In our tests on ten faces, ionisation energies were on average 0.4 eV off in HSE06 and 0.8 in r²SCAN, and up to 1.1 and 1.7 too low (MgO), and seven faces' affinities 0.3 and 0.4 eV off on average, and up to 0.9 and 1.2; the surface energy is untested."}, "notes": ["Layers, chains or molecules can stay where the learned potential left them, with forces under the limit, so the outer atoms' moves are unsure.", "The cut breaks no bond between nearest neighbours.", "The slab is bare and stoichiometric. A learned potential (PET-OMat) chose its cut and starting positions, from which r²SCAN+rVV10 relaxed it, with its middle held. A reconstruction may have been missed.", "The remaining notes are on the crystal's structure and ground state.", "r²SCAN+rVV10 puts Cu's and Ag's filled d levels too high, so such a compound's gap is typically 1 to 2 eV too narrow, and can close."], "values": {"surface_energy_J_per_m2": 0.15, "ionisation_energy_eV": 6.61, "electron_affinity_eV": 3.47, "ionisation_energy_hse06_eV": 7.18, "electron_affinity_hse06_eV": 3.18, "gap_at_face_eV": 3.15, "tensile_surface_stress_averaged_over_directions_N_per_m": 0.1, "outer_atoms_move_out_from_slab_middle_A": {"F": 0.02}}, "structure": {"cell": {"a": 9.677, "b": 11.279, "c": 5.517}, "sites": [["Ag", "4a", 0, 0, 0], ["C", "4c", 0, 0.1503, 0.25], ["C", "4c", 0, 0.4008, 0.25], ["C", "8g", 0.1216, 0.2168, 0.25], ["C", "8g", 0.1239, 0.3393, 0.25], ["F", "4c", 0, 0.5186, 0.25], ["F", "8g", 0.2429, 0.3996, 0.25], ["F", "8g", 0.245, 0.1619, 0.25]], "relaxed_in": "r²SCAN+rVV10", "starting_structure": "a measured one from the Crystallography Open Database", "slab": {"atoms": 120, "thickness_A": 24.2, "surface_cell": {"a": 5.52, "b": 11.28, "gamma": 90.0}}}, "ground_state": {"method": "r²SCAN+rVV10", "program": "dft", "energy_above_hull_meV_per_atom": 391, "magnetic_order": "none"}, "run_times": {"this_property": ["The learned potential PET-OMat, first guess at the structure, which DFT may not use (24 atoms): 10 s on 4 vCPUs (Intel Xeon).", "The learned potential PET-OMat, screening and relaxations of candidate slabs, 3 runs (at most 128 atoms): from 1.8 min (1 face) to 7.2 min (12 faces) on 16 vCPUs (Intel Xeon), summing to 14 min.", "r²SCAN+rVV10 relaxation in a fixed cell, 6 runs (cell with vacuum): from 24 s (48 atoms, 9 k-points, 5 steps) to 64 s (144 atoms, 3 k-points, 6 steps) on 16 vCPUs (AMD EPYC), summing to 4.0 min.", "r²SCAN+rVV10 single point, 9 runs (cell with vacuum): from 9 s (48 atoms, 6 k-points) to 1.7 min (144 atoms, 8 k-points) on 16 vCPUs (AMD EPYC), summing to 5.5 min.", "r²SCAN+rVV10 single point, 3 runs (24 atoms): from 18 s (40 k-points) to 24 s (64 k-points) on 4 vCPUs (AMD EPYC), summing to 61 s.", "r²SCAN+rVV10 single point with band energies, 3 runs (cell with vacuum): from 72 s (72 atoms, 12 k-points, bands at 22 k-points) to 2.1 min (144 atoms, 8 k-points, bands at 18 k-points) on 16 vCPUs (AMD EPYC), summing to 4.9 min.", "r²SCAN+rVV10 single point with band energies, 2 runs (24 atoms, bands at 1 k-point): 13 s (16 k-points) and 16 s (36 k-points) on 4 vCPUs (AMD EPYC).", "HSE06 single point with band energies (24 atoms, 16 k-points, bands at 2 k-points): 18 s on 16 vCPUs (AMD EPYC).", "HSE06 single point, 2 runs (6 k-points, cell with vacuum): 8.6 min (48 atoms) and 17 min (72 atoms) on 16 vCPUs (AMD EPYC).", "HSE06 single point (96 atoms, 3 k-points, cell with vacuum): 54 min on 32 vCPUs (AMD EPYC).", "Together these used 43 vCPU-hours.", "These runs were for 3 cuts of its faces together."]}}